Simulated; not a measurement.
{"series": "Ru(CH3C(CH2)C(CH2)CH2)(CO)3*, on the clean faces of conductors", "what_changes": "the face", "about": "These values are gathered from the members' own records, and the series may have further members that aren't given here. A pair of members is compared in the methods that have both. The methods disagree on it if two put it in opposite orders, each by more than any stated margin, and it's otherwise too close to tell if one is within that margin. Signs are counted likewise. A percentage is null where the mean size is within the margin. Agreement between methods doesn't show that they're right.", "quantities": [{"quantity": "the energy of Ru(solid) + 9 CH4(g) + 3 H2O(g) → Ru(CH3C(CH2)C(CH2)CH2)(CO)3* + 16.5 H2(g), in eV", "methods_and_checks": ["Plane-wave PAW DFT. rev-vdW-DF2 made the structures and vibrations, from starts that learned potentials proposed, and r²SCAN+rVV10, optB88-vdW and RPBE are single points on those structures. optB88-vdW is close kin to rev-vdW-DF2, so their agreement shows little, and RPBE has no dispersion, so it binds large fragments too weakly. A star marks what is adsorbed. Each fragment is alone in its cell on a clean face, where a film that grows is crowded and rough. Energies are electronic, with no zero-point energy unless they say so. Against 9 binding energies of H, O and small molecules on Ru, Rh and Ir, derived from measurements, the mean absolute error was 0.33 eV (29% of the mean size) in rev-vdW-DF2, 0.49 (43%) in r²SCAN+rVV10, 0.33 (29%) in optB88-vdW and 0.29 (25%) in RPBE. In rev-vdW-DF2, all of them were too strong. RPBE's error is mostly that of NH₃ and two alkanes, which it binds too weakly or not at all. In rev-vdW-DF2, 7 differences between them of over 0.2 eV (0.61 on average) were 25% off, and 100% had the right sign. So rev-vdW-DF2 missed our pass mark (0.2 eV and 25%, with differences under 50% off and 85% right in sign). Trends between faces are barely tested. No measured case had a halogen, a precursor or a large ligand, or was on Mo or a compound. In all 26 whole reactions that were checked against tabulated enthalpies (of metal halides, carbonyls and RuO₄), all four methods put the way from the gaseous precursor to the film too far uphill, by a mean 1.6 to 1.9 eV a molecule (47% to 57% of the mean size). Their spread doesn't show this error, and how it's shared among the steps is unknown."], "members": [{"member": "CsCl-type RuSi(110)", "rev-vdW-DF2": 9.48, "r²SCAN+rVV10": 10.76, "optB88-vdW": 9.26, "RPBE": 13.1}, {"member": "Ru(10-15)", "note": "In DFT 3 of its 4 starts didn't stay whole, and the lowest of those became Ru(CH3C(CH2)C(CH2)CH2)(CO)2* + CO*, so this minimum may be a high and short-lived one, whose energy is no guide to how strongly the face binds it.", "rev-vdW-DF2": 6.77, "r²SCAN+rVV10": 7.53, "optB88-vdW": 6.74, "RPBE": 11.03}, {"member": "RuAl(100)", "note": "In DFT 1 of its 5 starts didn't stay whole, and the lowest of those became Ru(CO)3* + CH3C(CH2)C(CH2)CH2*, so this minimum may be a high and short-lived one, whose energy is no guide to how strongly the face binds it.", "rev-vdW-DF2": 9.06, "r²SCAN+rVV10": 10.6, "optB88-vdW": 8.59, "RPBE": 11.78}], "agreement": {"margin": 0.05, "all methods but RPBE": {"on_each_member's_sign": {"agree": 3, "disagree": 0}, "on_each_pair's_order": {"agree": 3, "disagree": 0}}, "all methods": {"on_each_member's_sign": {"agree": 3, "disagree": 0}, "on_each_pair's_order": {"agree": 3, "disagree": 0}}, "r²SCAN+rVV10 against rev-vdW-DF2": {"on_each_member's_sign": {"agree": 3, "disagree": 0}, "on_each_pair's_order": {"agree": 3, "disagree": 0}, "mean_difference": 1.19, "mean_absolute_difference_as_percent_of_the_mean_size": 14.1, "mean_absolute_difference_in_changes_between_members_as_percent_of_their_mean_size": 28.8}, "optB88-vdW against rev-vdW-DF2": {"on_each_member's_sign": {"agree": 3, "disagree": 0}, "on_each_pair's_order": {"agree": 3, "disagree": 0}, "mean_difference": -0.24, "mean_absolute_difference_as_percent_of_the_mean_size": 2.8, "mean_absolute_difference_in_changes_between_members_as_percent_of_their_mean_size": 16.2}, "RPBE against rev-vdW-DF2": {"on_each_member's_sign": {"agree": 3, "disagree": 0}, "on_each_pair's_order": {"agree": 3, "disagree": 0}, "mean_difference": 3.53, "mean_absolute_difference_as_percent_of_the_mean_size": 41.9, "mean_absolute_difference_in_changes_between_members_as_percent_of_their_mean_size": 56.8}}}]}